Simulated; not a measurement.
{"material": "amorphous SiO₂/largely crystalline HfO₂ with an oxide layer of 50% Mg and 50% U", "family": "dipole layers between amorphous silica and largely crystalline hafnia", "design": {"dopant": "U", "codopant": "Mg", "share": 50}, "added_cations_1e14_per_cm2": {"Mg": 3.63, "U": 3.63}, "method": "Learned potentials made this structure. NEP89 quenched the two films, and PET-MAD relaxed them, and then, with every mass set to 25 u, melted the middle of the stack at 5000 K, held it at 3200 K for 4.5 ps, cooled it to 1400 K in 9 ps and then to 100 K, and relaxed it. r²SCAN at 500 eV (PAW, Γ point, dipole correction) then relaxed it for up to 12 steps, towards 0.12 eV/Å. Atoms tagged 0 stayed where the potentials put them, and those tagged 2 moved as one body. The undoped stacks' and crystalline oxides' values were calculated beforehand in the DFT code, with the same PAW files. A threshold shift is the vacuum step of a blank, which is the same stack with a layer of HfO₂, less this stack's.", "check_against_measurements": "This method missed its check: for six elements, differences between mean shifts were 0.32 V off, where 0.25 was allowed and predicting no change gives 0.44. That supports a large change's direction, and not its size. The other quantities are unchecked. No measured shift was compared for U.", "limits": "There is no silicon channel, gate metal or fixed charge, and the layer was put at the interface by hand. The potentials have no explicit long-range electrostatics. PET-MAD's energies favour large dipoles more than r²SCAN's do, so it probably exaggerates differences between layers. The slab's free faces can set its gap. The melt's height is fixed by an assumed volume for each oxide, which the added thickness mostly repeats.", "note": "This is one small glass. Its step scatters from glass to glass by 0.6 to 1.2 V, depending on the layer, so only the mean of many is a prediction. A state's shares are as the DFT code divides it among the atoms, and another division would give other shares.", "zero_of_the_shifts": "The blank only adds HfO₂ to HfO₂, which should shift nothing, yet its vacuum step lies 0.26 ± 0.05 V from that of the stack with no layer, for an unknown cause. So the zero of these shifts is unsure by about that much, and those from the blank were mostly more negative than the measured ones.", "threshold_shift_of_all_cells_V": {"mean": -0.366, "standard_error": 0.068, "cells": 126, "mean_from_the_stack_with_no_layer": -0.092}, "r2SCAN": {"vacuum_step_hafnia_less_silica_eV": -0.473, "slab_gap_eV": 0.819, "highest_filled_state_shares": {"O": 0.96, "Si": 0.0, "Hf": 0.04, "Mg": 0.0, "U": 0.0}, "lowest_empty_state_shares": {"O": 0.1, "Si": 0.0, "Hf": 0.0, "Mg": 0.0, "U": 0.9}, "threshold_shift_V": -1.187, "largest_force_left_eV_per_angstrom": 0.183, "dopants": {"Mg": {"effective_coordination_number": 3.94, "oxygen_bond_angstrom": 2.002, "share_of_its_oxygens_on_Si": 0.46, "share_of_its_oxygens_on_Hf": 0.38}, "U": {"effective_coordination_number": 4.11, "oxygen_bond_angstrom": 1.993, "share_of_its_oxygens_on_Si": 0.05, "share_of_its_oxygens_on_Hf": 0.81}}, "Si_O_Si_bridges": 44, "oxygens_on_one_Si": 8, "O_O_bonds": 0}, "structure_from_the_learned_potentials": {"cell_angstrom": [10.5, 10.5, 29.0], "elements": "O O O O O O Si O O O O Si O Si O O O O O O Si Si O O O Si O O Si Si O O Si O O O Si Si O O O Si O Si O Si O O O O O Si Si Si O O Si Si O Si O Si O Si O O O Si O O O Si O Hf Hf O O Hf O Hf Hf O O Hf O O Hf O O O O O Hf Hf Hf O O O O O O Hf O Hf O O O Hf O Hf O Hf Hf Hf O O Hf O O O O O O Hf O O O O O O O O Hf O O O Hf Hf O O Hf Hf O O O O O O O Mg O Mg U U U O O O O O O Mg O Mg O O U O", "tags": "011100101001001010101011100101000010110010110100011001110010010011011101122211221122222221111111222122221222111221111121211112221121122121222111111111111111111111111111", "positions_angstrom": [[5.513, 0.102, 5.34], [9.355, 0.85, 9.582], [10.026, 6.56, 12.243], [6.033, 7.036, 10.275], [1.048, 9.253, 6.103], [4.401, 6.578, 8.228], [4.313, 3.724, 9.46], [0.268, 1.223, 5.298], [7.411, 2.411, 10.813], [9.171, 1.807, 7.285], [7.974, 6.078, 5.17], [5.974, 2.494, 11.651], [6.774, 4.021, 6.149], [9.333, 6.546, 7.912], [8.418, 0.218, 11.837], [2.059, 8.61, 8.417], [2.081, 9.972, 10.614], [5.366, 3.629, 8.23], [9.466, 6.721, 9.536], [2.837, 3.448, 8.79], [5.11, 7.7, 9.164], [8.251, 4.642, 5.949], [3.95, 5.083, 10.35], [10.302, 8.872, 11.093], [10.051, 2.556, 16.36], [6.03, 10.327, 8.354], [4.247, 4.987, 6.186], [6.68, 0.165, 9.785], [10.263, 1.562, 8.437], [2.51, 8.597, 9.941], [8.074, 7.434, 7.357], [4.642, 2.486, 5.931], [9.298, 1.867, 5.665], [9.106, 3.44, 5.227], [0.469, 0.591, 12.383], [2.879, 0.58, 5.839], [7.97, 0.93, 10.465], [2.592, 5.676, 11.008], [4.71, 0.629, 7.813], [7.489, 8.835, 5.244], [2.969, 0.47, 12.894], [4.408, 0.924, 6.223], [2.102, 7.136, 10.531], [1.929, 0.648, 11.683], [7.22, 0.104, 7.3], [6.11, 5.163, 13.38], [5.75, 8.758, 8.117], [9.016, 5.047, 7.338], [2.831, 7.26, 6.283], [1.36, 4.588, 10.724], [1.997, 2.067, 10.91], [1.318, 0.357, 6.219], [1.547, 7.996, 7.009], [1.622, 3.218, 9.85], [2.55, 5.654, 12.6], [7.188, 4.071, 17.178], [7.268, 7.373, 5.924], [4.265, 6.544, 6.606], [8.24, 1.781, 18.561], [5.257, 3.793, 6.618], [1.049, 0.831, 7.756], [6.528, 7.621, 11.742], [5.643, 7.14, 5.964], [7.098, 10.354, 5.688], [4.796, 2.62, 10.512], [4.106, 8.637, 10.01], [0.276, 7.023, 7.292], [9.795, 9.966, 12.214], [5.59, 8.602, 12.549], [0.263, 2.953, 9.068], [8.124, 0.929, 5.026], [9.463, 7.456, 11.018], [5.89, 8.472, 20.234], [0.532, 1.514, 23.543], [0.533, 6.769, 23.541], [5.785, 2.667, 23.964], [9.91, 3.759, 14.07], [4.066, 2.905, 19.606], [9.286, 7.919, 23.966], [9.283, 9.354, 22.437], [2.652, 10.037, 18.482], [5.885, 3.599, 20.251], [2.277, 7.916, 23.967], [7.532, 6.77, 23.546], [7.532, 0.265, 21.956], [4.032, 0.265, 21.954], [2.282, 4.103, 22.444], [5.783, 7.918, 23.974], [9.283, 5.476, 23.914], [3.944, 4.154, 18.042], [3.086, 8.027, 17.824], [5.862, 6.51, 16.772], [2.854, 6.018, 18.229], [8.436, 3.445, 15.382], [7.549, 3.55, 19.156], [4.868, 3.068, 15.617], [7.536, 2.991, 22.15], [4.032, 5.516, 21.959], [0.536, 5.508, 21.962], [9.206, 10.323, 16.644], [0.534, 2.982, 22.152], [4.032, 6.767, 23.546], [5.78, 0.227, 23.911], [2.281, 9.352, 22.436], [0.463, 2.253, 18.95], [0.532, 8.232, 22.143], [2.285, 5.474, 23.916], [5.784, 4.107, 22.44], [9.447, 5.024, 16.382], [5.208, 8.031, 18.349], [9.612, 9.298, 13.657], [5.782, 9.355, 22.442], [9.286, 4.105, 22.443], [7.537, 7.384, 20.229], [5.507, 2.049, 18.022], [8.878, 7.558, 15.483], [0.856, 4.081, 15.741], [1.387, 6.274, 19.601], [2.28, 2.664, 23.972], [1.986, 8.32, 14.317], [4.033, 2.99, 22.155], [0.534, 9.754, 18.69], [2.417, 3.871, 20.311], [2.845, 6.61, 14.355], [1.241, 4.551, 17.706], [9.281, 0.224, 23.91], [4.033, 8.238, 22.157], [0.532, 0.258, 21.958], [4.731, 9.972, 17.904], [7.768, 5.723, 19.05], [7.531, 5.517, 21.962], [7.38, 1.751, 15.496], [0.537, 8.097, 19.823], [9.283, 2.666, 23.969], [5.781, 5.476, 23.914], [1.745, 0.37, 16.774], [7.533, 1.521, 23.539], [2.399, 0.762, 14.914], [7.532, 8.238, 22.155], [2.281, 0.222, 23.908], [4.031, 1.517, 23.54], [0.631, 4.274, 19.594], [2.274, 9.057, 20.273], [4.788, 5.715, 14.159], [9.245, 4.0, 20.229], [8.014, 8.102, 11.332], [2.052, 2.675, 14.991], [9.962, 7.209, 18.172], [0.988, 5.785, 14.595], [4.886, 10.28, 13.188], [7.332, 8.096, 18.217], [0.382, 4.929, 12.777], [8.388, 6.594, 17.147], [10.1, 0.984, 17.81], [5.952, 0.79, 16.642], [5.899, 3.912, 12.433], [6.886, 6.3, 12.612], [4.259, 0.422, 15.179], [3.145, 5.744, 16.173], [4.552, 6.38, 19.144], [7.002, 4.724, 14.681], [8.376, 9.452, 15.093], [6.553, 9.73, 15.728], [10.499, 7.582, 14.079], [9.16, 8.516, 20.405], [5.811, 1.281, 12.609], [5.223, 4.707, 16.299], [3.171, 1.234, 19.285]]}, "structure_after_r2SCAN": {"cell_angstrom": [10.5, 10.5, 29.0], "elements": "O O O O O O Si O O O O Si O Si O O O O O O Si Si O O O Si O O Si Si O O Si O O O Si Si O O O Si O Si O Si O O O O O Si Si Si O O Si Si O Si O Si O Si O O O Si O O O Si O Hf Hf O O Hf O Hf Hf O O Hf O O Hf O O O O O Hf Hf Hf O O O O O O Hf O Hf O O O Hf O Hf O Hf Hf Hf O O Hf O O O O O O Hf O O O O O O O O Hf O O O Hf Hf O O Hf Hf O O O O O O O Mg O Mg U U U O O O O O O Mg O Mg O O U O", "tags": "011100101001001010101011100101000010110010110100011001110010010011011101122211221122222221111111222122221222111221111121211112221121122121222111111111111111111111111111", "positions_angstrom": [[5.513, 0.102, 5.34], [9.392, 0.749, 9.544], [10.072, 6.295, 12.19], [6.068, 6.999, 10.305], [1.048, 9.253, 6.103], [4.401, 6.578, 8.228], [4.329, 3.681, 9.45], [0.268, 1.223, 5.298], [7.517, 2.315, 10.766], [9.171, 1.807, 7.285], [7.974, 6.078, 5.17], [6.055, 2.484, 11.54], [6.774, 4.021, 6.149], [9.333, 6.546, 7.912], [8.498, 0.062, 11.808], [2.059, 8.61, 8.417], [2.074, 9.852, 10.601], [5.366, 3.629, 8.23], [9.469, 6.592, 9.526], [2.837, 3.448, 8.79], [5.144, 7.671, 9.178], [8.251, 4.642, 5.949], [4.009, 5.034, 10.323], [10.362, 8.674, 11.062], [9.952, 1.933, 16.246], [6.03, 10.327, 8.354], [4.247, 4.987, 6.186], [6.702, 0.094, 9.797], [10.263, 1.562, 8.437], [2.5, 8.48, 9.927], [8.074, 7.434, 7.357], [4.642, 2.486, 5.931], [9.298, 1.867, 5.665], [9.106, 3.44, 5.227], [0.532, 0.366, 12.415], [2.879, 0.58, 5.839], [8.034, 0.809, 10.452], [2.68, 5.655, 11.009], [4.71, 0.629, 7.813], [7.489, 8.835, 5.244], [3.067, 0.202, 12.859], [4.408, 0.924, 6.223], [2.026, 6.978, 10.356], [1.985, 0.492, 11.703], [7.22, 0.104, 7.3], [6.154, 4.955, 13.375], [5.75, 8.758, 8.117], [9.016, 5.047, 7.338], [2.831, 7.26, 6.283], [1.517, 4.439, 10.946], [2.054, 1.928, 10.945], [1.318, 0.357, 6.219], [1.547, 7.996, 7.009], [1.693, 3.125, 9.925], [2.972, 6.015, 12.514], [7.209, 3.24, 16.932], [7.268, 7.373, 5.924], [4.265, 6.544, 6.606], [8.092, 0.846, 18.235], [5.257, 3.793, 6.618], [1.049, 0.831, 7.756], [6.578, 7.538, 11.786], [5.643, 7.14, 5.964], [7.098, 10.354, 5.688], [4.836, 2.519, 10.439], [4.095, 8.512, 10.065], [0.276, 7.023, 7.292], [9.854, 9.759, 12.19], [5.79, 8.68, 12.525], [0.291, 2.9, 9.184], [8.124, 0.929, 5.026], [9.524, 7.264, 11.012], [5.945, 7.501, 20.104], [0.548, 0.392, 23.403], [0.548, 5.647, 23.401], [5.801, 1.546, 23.825], [9.904, 3.152, 13.918], [4.072, 2.121, 19.464], [9.302, 6.797, 23.826], [9.299, 8.232, 22.297], [2.698, 9.238, 18.449], [5.946, 2.699, 20.066], [2.293, 6.795, 23.827], [7.548, 5.649, 23.406], [7.548, -0.857, 21.817], [4.048, -0.857, 21.815], [2.298, 2.982, 22.304], [5.799, 6.797, 23.834], [9.299, 4.355, 23.775], [3.898, 3.388, 17.891], [3.147, 7.236, 17.605], [5.873, 5.773, 16.687], [2.806, 5.23, 18.096], [8.378, 2.688, 15.167], [7.581, 2.658, 18.935], [4.834, 2.474, 15.313], [7.552, 1.869, 22.01], [4.048, 4.394, 21.819], [0.551, 4.386, 21.822], [9.404, 9.557, 16.409], [0.55, 1.86, 22.012], [4.048, 5.645, 23.406], [5.795, -0.895, 23.771], [2.297, 8.23, 22.296], [0.474, 1.439, 18.784], [0.548, 7.11, 22.003], [2.301, 4.353, 23.776], [5.8, 2.986, 22.3], [9.453, 4.398, 16.107], [5.242, 7.2, 18.214], [9.68, 8.989, 13.589], [5.798, 8.234, 22.302], [9.302, 2.984, 22.304], [7.536, 6.336, 20.107], [5.438, 1.37, 17.806], [8.911, 6.992, 15.288], [0.894, 3.374, 15.563], [1.342, 5.45, 19.494], [2.296, 1.542, 23.833], [2.026, 8.053, 14.516], [4.049, 1.868, 22.015], [0.535, 9.059, 18.63], [2.382, 2.97, 20.158], [2.857, 6.226, 14.444], [1.166, 3.777, 17.584], [9.297, -0.898, 23.77], [4.049, 7.117, 22.017], [0.548, -0.864, 21.818], [4.822, 9.2, 17.911], [7.992, 4.815, 18.801], [7.547, 4.396, 21.822], [7.409, 0.877, 15.304], [0.505, 7.279, 19.604], [9.299, 1.545, 23.83], [5.796, 4.355, 23.774], [1.844, -0.372, 16.77], [7.549, 0.399, 23.399], [2.476, -0.151, 14.876], [7.548, 7.117, 22.015], [2.297, -0.9, 23.768], [4.047, 0.395, 23.4], [0.609, 3.48, 19.512], [2.303, 8.1, 20.099], [4.788, 5.241, 14.23], [9.233, 2.97, 20.076], [8.098, 7.889, 11.397], [1.924, 1.801, 15.02], [10.117, 6.532, 17.835], [1.108, 5.223, 14.337], [5.03, 10.31, 13.111], [7.421, 7.212, 18.118], [0.133, 4.519, 12.688], [8.455, 5.892, 16.915], [10.187, 0.232, 17.592], [6.073, -0.013, 16.686], [6.028, 3.998, 12.111], [6.792, 6.317, 12.854], [4.393, -0.242, 15.157], [3.054, 4.93, 16.047], [4.529, 5.566, 18.992], [7.044, 4.192, 14.53], [8.307, 8.899, 14.904], [6.643, 8.864, 15.92], [10.534, 7.232, 14.012], [9.146, 7.463, 20.253], [5.899, 1.388, 12.639], [5.2, 3.986, 16.184], [3.246, 0.414, 19.244]]}, "run_times": ["melt and quench of 2 cells with the learned potential PET-MAD, 64 runs (168 atoms): 2,465 to 4,937 s each on 4 vCPUs (AMD EPYC, Intel Xeon).", "r²SCAN relaxation, 128 runs (168 atoms): 427 to 2,432 s each on 16 vCPUs (AMD EPYC, Intel Xeon).", "HSE06 single point, 4 runs (168 atoms): 837 to 1,033 s each on 16 vCPUs (AMD EPYC)."]}